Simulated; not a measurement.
{"formula": "LaNbO4", "space_group": "C2/c", "property": "relaxed structure and ground state", "method": {"name": "PBE+D3", "program": "dft", "in_general": "The crystal is relaxed with density functional theory in a plane-wave PAW code, using PBE+D3, with spin. That is PBE, a GGA functional, with the D3(BJ) correction for dispersion forces. DFT starts from a learned potential's guess (PET-MAD or PET-OMat) where that lies near the starting structure, and from the starting structure too where the guess goes far. A few collinear magnetic orders are tried wherever a moment survives, and the relaxation keeps the starting symmetry unless such an order lowers it. All this is at 0 K, for perfectly ordered crystals, without zero-point energy, spin–orbit coupling or a Hubbard U."}, "structure": {"cell": {"a": 7.402, "b": 11.55, "c": 5.245, "beta": 131.71}, "sites": [["La", "4e", 0, 0.1285, 0.25], ["Nb", "4e", 0, 0.6079, 0.25], ["O", "8f", 0.1508, 0.294, 0.6603], ["O", "8f", 0.2405, 0.4662, 0.1794]], "relaxed_in": "PBE+D3", "starting_structure": "a measured one from the Crystallography Open Database", "before_relaxation": {"space_group": "C2/c", "cell": {"a": 7.358, "b": 11.542, "c": 5.216, "beta": 130.93}, "sites": [["La", "4e", 0, 0.1294, 0.25], ["Nb", "4e", 0, 0.6037, 0.25], ["O", "8f", 0.1442, 0.2964, 0.6553], ["O", "8f", 0.2359, 0.4661, 0.1838]]}}, "values": {"volume_Å3_per_atom": 13.95, "density_g_per_cm3": 5.87, "formation_energy_eV_per_atom": -3.184, "band_gap_eV": 3.86, "least_direct_gap_eV": 3.93, "magnetic_order": "none"}, "measured": ["Measured at an unlisted temperature: a = 7.358 Å, b = 11.542 Å, c = 5.216 Å and β = 130.93° (Physica Status Solidi, Sectio A: Applied Research 50, 695, 1978; COD 1525401). The relaxed volume is the same. In the measured cell, the relaxed fractional coordinates put every atom within 0.06 Å of its measured place."], "notes_on_the_results": {"notes": ["Relaxed LaNbO₄: space group C2/c, 12 atoms in the primitive cell, 13.95 Å³ per atom, 5.87 g/cm³", "Neighbours: La has 8 O at 2.47 to 2.53 Å [LaO₈ triangular dodecahedron]. Nb has 6 O (2 at 1.86, 2 at 1.91 and 2 at 2.62 Å) [NbO₄ tetrahedron, angles 103 to 127°; 2 more O at 3.20 Å]. O1 has 1 Nb at 1.86 Å and 2 La at 2.47 and 2.52 Å. O2 has 2 Nb at 1.91 and 2.62 Å and 2 La at 2.49 and 2.53 Å. The shortest Nb–Nb distance is 3.62 Å, La–Nb 3.71 Å and La–La 3.94 Å.", "Formation energy: −3.184 eV per atom, from double hcp La (space group P6_3/mmc), bcc Nb (space group Im-3m) and O₂ molecules.", "Magnetism: no moments survive from a start with parallel spins.", "Band gap (PBE+D3): 3.86 eV, indirect, from a point near k = (0.26, 1, −0.33) to a point near k = (0.1, 0, 0.4). The least direct gap is 3.93 eV, at the zone-boundary point k = (0, 1, 0). Here k is in the reciprocal axes of the conventional cell."]}, "run_times": {"this_calculation": ["PBE+D3 single point, 2 runs (12 atoms): 9 s (60 k-points, spin-polarised) and 12 s (224 k-points) on 4 vCPUs (Intel Xeon).", "PBE+D3 relaxation (12 atoms, 60 k-points, 7 steps): 14 s on 4 vCPUs (Intel Xeon).", "PBE+D3 single point with band energies, 2 runs (12 atoms, 60 k-points): 6 s (bands at 40 k-points) and 8 s (bands at 123 k-points) on 4 vCPUs.", "s-dftd3, D3 dispersion energies at several volumes (12 atoms): 1 s on 4 vCPUs (AMD EPYC).", "Together these used 3.3 vCPU-minutes."]}}